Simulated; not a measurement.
{"formula": "TbCu2Si2", "space_group": "I4/mmm", "property": "Bader charges", "method": {"name": "r²SCAN, with Bader's analysis of the density", "program": "our DFT code", "known_error": "In our tests on ten compounds of lanthanides with 4f in the core, our DFT code's charge on the lanthanide was 0.03 to 0.08 e higher than VASP's, and no other element's differed by more."}, "notes": ["A Bader charge is not an oxidation state: in a salt it's usually smaller, and in an alloy it also counts how the atoms share the space.", "Our own script averages the atoms' charges, and gives any maximum of the density on a bond between two like atoms of a non-metal or metalloid to those atoms.", "Electrons between the atoms, as in an electride, count as an atom's unless the density has a maximum there.", "The remaining notes are on the crystal's structure and ground state.", "Tb is calculated as trivalent, with its 4f electrons held in the core, so their moment and levels are left out. Its PAW file is pslibrary's, regenerated with an added f projector that was set by agreement with VASP."], "values": {"mean_charges_e": {"Tb": 1.59, "Cu": -0.31, "Si": -0.48}, "mean_basin_volumes_Å3": {"Tb": 16.3, "Cu": 13.8, "Si": 17.0}}, "structure": {"cell": {"a": 3.969, "c": 9.897}, "sites": [["Tb", "2a", 0, 0, 0], ["Cu", "4d", 0, 0.5, 0.25], ["Si", "4e", 0, 0, 0.3812]], "relaxed_in": "r²SCAN", "starting_structure": "a calculated one from the Materials Project"}, "ground_state": {"method": "r²SCAN", "program": "our DFT code", "energy_above_hull_meV_per_atom": 0, "magnetic_order_without_4f_moments": "none"}, "run_times": {"this_property": ["Our DFT code, r²SCAN single point with Bader charges (5 atoms, 1,125 k-points): 15 s on 4 vCPUs (AMD EPYC)."]}}